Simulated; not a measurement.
{"formula": "Rb3Sm2ErS6", "space_group": "C2/m", "property": "effective masses", "method": {"name": "r²SCAN+rVV10 without spin–orbit coupling or phonons, as the bare bands' conductivity masses, averaged over each edge's carriers at 300 K", "program": "Our DFT code and BoltzTraP2 26.3.1", "known_error": "We have no test with 4f electrons in the core, and in our tests against HSE06 with spin–orbit coupling, r²SCAN's mean masses were 8% off for the electrons of 12 semiconductors and 13% off for the holes of nine, which were mostly too light."}, "notes": ["A carrier's mass is the harmonic mean over directions.", "The distance to the next band is the least at one k-point, among the states within 0.1 eV of the edge.", "Real 4f levels, which are left out, can lie within the gap, and then take the place of a band edge.", "Coordinates of k are in the reciprocal axes of the conventional cell.", "The remaining notes are on the crystal's structure and ground state.", "Sm and Er are calculated as trivalent, with their 4f electrons held in the core, so those moments and levels are left out. Their PAW files are pslibrary's, regenerated with an added f projector that was set by agreement with VASP.", "Sm's empty 4f level may really lie below the conduction band, and narrow the gap.", "The gap in r²SCAN+rVV10 is usually too narrow, unless a real 4f level lies inside it."], "structure": {"cell": {"a": 7.081, "b": 12.265, "c": 7.973, "beta": 107.23}, "sites": [["Rb", "2a", 0, 0, 0], ["Rb", "4g", 0, 0.3319, 0], ["Sm", "4h", 0, 0.1666, 0.5], ["Er", "2d", 0, 0.5, 0.5], ["S", "4i", 0.2398, 0, 0.6959], ["S", "8j", 0.228, 0.3372, 0.6956]], "relaxed_in": "r²SCAN+rVV10", "starting_structure": "a calculated one from the Alexandria database"}, "values": {"electron_mass_mₑ": 0.55, "electron_masses_by_direction_mₑ": {"along b": 0.49, "along a": 0.5, "normal to the ab plane": 0.69}, "electron_density_of_states_mass_mₑ": 1.3, "effective_density_of_conduction_states_at_300_K_per_cm3": 3.9e+19, "conduction_bottom_at": "zone-boundary point k = (0, 1, 0)", "distance_to_the_next_conduction_band_eV": 0.39, "hole_mass_mₑ": 0.89, "hole_masses_by_direction_mₑ": {"along b": 0.63, "along a": 0.64, "normal to the ab plane": 4.1}, "hole_density_of_states_mass_mₑ": 1.8, "effective_density_of_valence_states_at_300_K_per_cm3": 5.9e+19, "valence_top_at": "Γ", "distance_to_the_next_valence_band_eV": 0.0}, "ground_state": {"method": "r²SCAN+rVV10", "program": "our DFT code", "energy_above_hull_meV_per_atom": 3, "magnetic_order_without_4f_moments": "none"}, "notes_on_the_results": {"notes": ["Two bands meet at the valence top, to within 5 meV."]}, "run_times": {"this_property": ["Our DFT code, r²SCAN+rVV10 single point with band energies, 6 runs (12 atoms, 30 k-points): from 13 s (bands at 220 k-points) to 24 s (bands at 320 k-points) on 16 vCPUs, summing to 1.9 min.", "BoltzTraP2, band interpolation and Boltzmann transport (12 atoms, 6 bands, 789 irreducible k-points): 29 s on 4 vCPUs (AMD EPYC).", "Together these used 32 vCPU-minutes."]}}